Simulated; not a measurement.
{"formula": "Sc3Mg4Al", "space_group": "Immm", "property": "orbital make-up of the electronic states", "method": {"name": "r²SCAN, with Löwdin's projections of the states", "program": "our DFT code", "known_error": "In our tests on 61 crystals, our DFT code and VASP agreed within 0.05 eV on a centre and 1 point on a share nine times in ten, but another choice of orbitals often changes a share by 10 to 60% of itself, and typically moves a centre by 0.1 eV, or by 0.3 for an early metal's d and 0.7 for a metal's p."}, "notes": ["Our DFT code projects the states on free atoms' orbitals, made orthogonal by Löwdin's method, and our own script averages over energy, so counts and shares are approximate.", "A shell's centre is the mean energy of the middle 80% of its filled states, over all its element's atoms, and its marks are the means around their 10% and 90% points. Its count includes its share of the bonds, so a formally empty shell has one too.", "Energies are from the Fermi level, and states are counted down to −17 eV. A shell may have gaps between its marks, so its centre is a mean and needn't be a level. Weight in a distant band can pull a mark far out, and the centre too.", "Densities of states are of both spins, and are converged to about 5%, except beside narrow peaks and in dips. Those at the Fermi level are averaged over about 0.1 eV, so beside a steep edge they take in its tail.", "The rest of the states lies in shells that aren't named, such as most elements' outer s, or in no orbital, as between the atoms. Most metals' empty p shells aren't projected on, so their neighbours' counts and shares take in part of that weight.", "The d shell of Sc is wide enough to take in part of the neighbours' states, so its weight in the filled states and at the Fermi level can be too high."], "values": {"filled_shells": {"Sc 3d": {"electrons_per_atom": 2.1, "centre_eV": -1.17, "lower_mark_eV": -3.3, "upper_mark_eV": -0.2}, "Al 3p": {"electrons_per_atom": 2.8, "centre_eV": -2.18, "lower_mark_eV": -4.4, "upper_mark_eV": -0.8}}, "states_at_the_fermi_level_per_eV_per_atom": 0.68, "mean_states_per_eV_per_atom_in_ranges_from_the_fermi_level": {"−1.5 to 0 eV": 0.65, "−0.3 to 0 eV": 0.75, "0 to 0.3 eV": 0.67, "0 to 1.5 eV": 0.89}, "shares_at_the_fermi_level_percent": {"Sc 3d": 66, "Al 3p": 3, "the rest": 31}, "states_at_the_fermi_level_per_eV_per_atom_of_its_element": {"Sc 3d": 1.21, "Al 3p": 0.16}}, "structure": {"cell": {"a": 3.511, "b": 4.993, "c": 20.055}, "sites": [["Sc", "2a", 0, 0, 0], ["Sc", "4j", 0.5, 0, 0.3854], ["Mg", "4i", 0, 0, 0.2524], ["Mg", "4j", 0.5, 0, 0.1295], ["Al", "2c", 0.5, 0.5, 0]], "relaxed_in": "r²SCAN", "starting_structure": "a calculated one from the Alexandria database"}, "ground_state": {"method": "r²SCAN", "program": "our DFT code", "energy_above_hull_meV_per_atom": 29, "magnetic_order": "none"}, "notes_on_the_results": {"notes": ["Within 1.5 eV of the Fermi level the density of states, per eV and atom and averaged over about 0.1 eV, is highest (1.13) at +1.45 eV. Within 1.5 eV of the Fermi level it is lowest (0.57) at −0.85 eV."]}, "run_times": {"this_property": ["Our DFT code, r²SCAN single point with density of states (8 atoms, 10×10×10 k-mesh, 19×19×19 k-mesh for the density of states): 56 s on 16 vCPUs (AMD EPYC)."]}}